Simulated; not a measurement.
{"material": "amorphous Zn₆₂In₃₈ oxide", "family": "amorphous oxide semiconductors", "design": {"base": "In", "second": "Zn", "second_percent": 62, "third": null, "third_percent": 0, "fourth": null, "fourth_percent": 0}, "nominal_atomic_percent": {"In": 17.35, "O": 54.34, "Zn": 28.31}, "method": "One cell of this glass, which learned potentials quenched from the melt and DFT then relaxed. One cell's values scatter about the glass's. Springs kept the hot anions from pairing. So fast a quench leaves more disorder than a real glass has, and the composition may really crystallise or unmix. VASP then calculated the cells in r²SCAN+rVV10 at one k-point, without spin. A cell counts as relaxed if no force is over 0.15 eV/Å. A learned potential proposes how the ions follow a strain or a field, and directions in which it slides are pinned. That can leave one cell's modulus a fifth too high. The moduli are Voigt's averages, an upper bound. Neighbours are counted within 1.32 times the cation's usual distance to its three nearest anions, and their means are over the cations. The mean bond length averages each kind of bond's median. The formation energy is from the elements' crystals and molecules, whose runs had their own cutoff and k-meshes, with no correction. The electrons' responses are plain r²SCAN's. The spectrum is of independent electrons on a finer mesh, with the empty bands raised by HSE06's shift. Tauc's line is fitted where α is 30,000 to 200,000 per cm, and no gap is given where it ends well below the cells' lowest transitions. The index is at 633 nm, from ε∞ in a finite field, with that spectrum's dispersion.", "check_against_measurements": {"summary": "Against measurements on dense films and bulk glasses of oxides and oxynitrides, this method's mean error, and its root-mean-square error in a change, were: density 1% low and 5% (45 cases); Young's modulus 18% low and 21% (29 cases); index 1% high and 3% (34 cases); dielectric constant κ 3% low and 37% (76 cases); Tauc gap 13% low and 23% (31 cases, and 1 with no value). Over amorphous materials of all sorts, they were 1% high and 2% for 50 bond lengths, and 1% high and 13% for 53 coordination numbers. No formation energy or thermal conductivity was compared.", "properties": {"density": {"bar": "met", "least_change_taken_as_resolved": "12%"}, "Young's modulus": {"bar": "missed, with an error in a change of 21% (23% among films), against a bar of 11% and 64% for predicting no change", "least_change_taken_as_resolved": "26%"}, "refractive index": {"bar": "missed, with an error in a change of 4.1% among films, against a bar of 3.5% and 19% for predicting no change", "least_change_taken_as_resolved": "7%"}, "dielectric constant κ": {"bar": "missed, with an error in a change of 37% (45% among films), against a bar of 15% and 90% for predicting no change", "least_change_taken_as_resolved": "57%"}, "mean bond length": {"bar": "missed, with an error in a change of 2.7% among films, against a bar of 2% and 22% for predicting no change", "least_change_taken_as_resolved": "4%"}, "mean coordination number": {"bar": "missed, with an error in a change of 13% (15% among films), against a bar of 10% and 69% for predicting no change", "least_change_taken_as_resolved": "17%"}}}, "atoms_in_the_cell": {"In": 18, "O": 56, "Zn": 29}, "density_g_per_cm3": 6.194, "youngs_modulus_gpa": 91.688, "mean_coordination": 4.638, "mean_bond_length_angstrom": 2.062, "formation_energy_ev_per_atom": -1.611, "bulk_modulus_gpa": 91.016, "shear_modulus_gpa": 34.415, "failures": [], "structure_from_the_learned_potential": {"cubic_cell_side_angstrom": 10.986, "positions_angstrom": {"In": [[10.347, 7.15, 3.259], [4.314, 6.298, 0.018], [8.057, 9.715, 3.999], [6.098, 1.01, 10.49], [7.717, 6.924, 1.617], [5.401, 7.862, 4.571], [0.349, 2.015, 6.811], [7.013, 4.387, 6.47], [0.503, 2.314, 10.328], [0.404, 10.34, 4.104], [1.767, 6.736, 8.172], [2.84, 1.144, 8.837], [4.82, 6.773, 7.749], [2.868, 8.233, 2.316], [7.467, 8.847, 9.889], [9.877, 5.054, 8.504], [10.458, 7.614, 0.047], [2.017, 2.2, 3.675]], "O": [[0.91, 9.195, 10.737], [8.48, 7.039, 10.322], [7.608, 1.871, 0.73], [7.117, 0.752, 4.049], [4.283, 9.475, 3.476], [6.368, 3.308, 3.366], [9.345, 6.55, 6.851], [2.736, 4.045, 4.592], [9.447, 3.114, 2.331], [9.9, 8.778, 4.821], [6.957, 8.973, 5.659], [3.7, 9.509, 0.888], [5.002, 0.271, 6.262], [2.569, 6.549, 1.107], [6.694, 10.15, 0.273], [10.829, 5.932, 1.346], [10.023, 3.714, 10.128], [7.863, 4.568, 8.338], [4.877, 1.481, 1.203], [1.244, 6.818, 6.157], [4.048, 8.228, 6.359], [9.397, 1.15, 6.603], [5.955, 7.434, 0.506], [9.374, 8.299, 1.73], [2.172, 3.883, 10.178], [9.527, 0.128, 3.363], [1.745, 0.196, 2.61], [1.775, 3.539, 2.061], [10.453, 0.794, 0.306], [7.359, 4.906, 0.751], [1.132, 8.332, 3.386], [3.91, 1.356, 3.857], [6.175, 6.258, 6.109], [3.373, 7.397, 9.345], [6.4, 8.211, 8.211], [0.84, 8.759, 7.887], [5.45, 3.07, 6.315], [3.685, 6.789, 3.76], [2.485, 2.239, 7.1], [0.624, 0.94, 8.647], [9.112, 9.68, 8.873], [2.012, 9.912, 5.437], [4.225, 4.488, 1.231], [5.286, 5.375, 9.365], [2.285, 1.237, 10.904], [3.261, 5.218, 7.508], [6.751, 8.41, 2.955], [6.731, 0.409, 8.543], [4.662, 2.246, 9.243], [8.512, 3.592, 5.275], [0.039, 5.311, 4.129], [0.314, 6.254, 9.541], [3.517, 10.207, 8.691], [0.428, 1.529, 4.785], [0.056, 4.15, 6.934], [8.427, 6.066, 3.406]], "Zn": [[1.045, 10.83, 0.866], [8.901, 1.574, 4.782], [7.168, 5.514, 9.874], [1.288, 5.293, 0.19], [8.138, 4.161, 3.399], [10.624, 8.076, 6.491], [7.689, 7.524, 6.736], [2.548, 9.525, 7.218], [3.745, 0.169, 2.156], [8.707, 3.509, 0.497], [9.289, 1.145, 1.729], [3.565, 3.625, 6.293], [3.238, 2.808, 0.716], [5.529, 1.588, 7.58], [6.534, 1.557, 2.365], [5.59, 1.825, 4.757], [5.6, 9.147, 1.499], [10.982, 10.077, 9.139], [3.113, 5.076, 2.837], [5.735, 9.755, 7.157], [5.943, 4.063, 1.718], [1.383, 5.004, 5.55], [3.799, 4.044, 9.048], [9.748, 5.067, 5.553], [2.877, 9.124, 10.167], [8.538, 0.243, 7.937], [3.717, 10.701, 4.938], [10.965, 4.27, 2.461], [2.419, 7.865, 5.038]]}}, "structure_relaxed_by_dft": {"cubic_cell_side_angstrom": 10.921, "positions_angstrom": {"In": [[10.286, 7.116, 3.242], [4.297, 6.269, 0.018], [8.002, 9.661, 4.02], [6.069, 1.016, 10.406], [7.651, 6.851, 1.639], [5.365, 7.809, 4.574], [0.325, 2.016, 6.771], [7.003, 4.375, 6.43], [0.518, 2.303, 10.279], [0.385, 10.292, 4.082], [1.752, 6.713, 8.117], [2.838, 1.138, 8.756], [4.787, 6.726, 7.696], [2.838, 8.212, 2.278], [7.376, 8.75, 9.901], [9.805, 5.047, 8.487], [10.373, 7.571, 0.031], [1.982, 2.208, 3.623]], "O": [[0.92, 9.114, 10.697], [8.432, 6.935, 10.23], [7.568, 1.881, 0.704], [7.085, 0.721, 4.03], [4.293, 9.44, 3.421], [6.327, 3.264, 3.37], [9.272, 6.509, 6.855], [2.722, 4.035, 4.523], [9.394, 3.034, 2.357], [9.828, 8.728, 4.814], [6.9, 8.955, 5.679], [3.677, 9.489, 0.865], [4.939, 0.292, 6.224], [2.541, 6.51, 1.106], [6.664, 10.125, 0.326], [10.741, 5.902, 1.351], [10.009, 3.735, 10.125], [7.827, 4.432, 8.314], [4.871, 1.526, 1.18], [1.206, 6.801, 6.118], [4.001, 8.184, 6.322], [9.357, 1.055, 6.527], [5.924, 7.438, 0.498], [9.282, 8.25, 1.706], [2.156, 3.85, 10.082], [9.477, 0.091, 3.293], [1.727, 0.22, 2.603], [1.734, 3.512, 1.986], [10.4, 0.747, 0.249], [7.295, 4.869, 0.786], [1.109, 8.317, 3.347], [3.882, 1.391, 3.811], [6.145, 6.229, 6.065], [3.359, 7.348, 9.29], [6.329, 8.148, 8.206], [0.841, 8.739, 7.868], [5.444, 3.069, 6.283], [3.653, 6.775, 3.729], [2.466, 2.238, 7.029], [0.629, 0.942, 8.587], [9.048, 9.538, 8.865], [1.986, 9.897, 5.396], [4.194, 4.478, 1.207], [5.251, 5.327, 9.299], [2.297, 1.204, 10.826], [3.233, 5.195, 7.415], [6.726, 8.317, 2.985], [6.688, 0.354, 8.483], [4.651, 2.235, 9.185], [8.502, 3.553, 5.264], [0.074, 5.288, 4.102], [0.323, 6.228, 9.493], [3.565, 10.153, 8.619], [0.367, 1.576, 4.73], [0.056, 4.141, 6.92], [8.393, 6.011, 3.425]], "Zn": [[1.066, 10.745, 0.862], [8.949, 1.592, 4.686], [7.121, 5.43, 9.817], [1.264, 5.248, 0.186], [8.078, 4.113, 3.394], [10.536, 8.063, 6.495], [7.643, 7.518, 6.752], [2.537, 9.483, 7.168], [3.72, 0.213, 2.108], [8.675, 3.512, 0.526], [9.215, 1.083, 1.66], [3.573, 3.594, 6.201], [3.229, 2.802, 0.678], [5.53, 1.591, 7.526], [6.525, 1.487, 2.353], [5.572, 1.813, 4.729], [5.568, 9.137, 1.571], [10.899, 10.052, 9.136], [3.07, 5.075, 2.795], [5.665, 9.726, 7.177], [5.88, 3.912, 1.675], [1.4, 4.976, 5.548], [3.77, 4.016, 8.948], [9.703, 5.07, 5.513], [2.871, 9.083, 10.084], [8.499, 0.139, 7.857], [3.692, 10.663, 4.878], [10.874, 4.239, 2.454], [2.38, 7.833, 4.998]]}}, "run_times": ["melt and quench on the learned potential PET-MAD-S 1.6, 6 runs (96 to 103 atoms): 2,367 to 6,053 s each on 16 vCPUs (AMD EPYC, Intel Xeon).", "r²SCAN+rVV10 relaxation in VASP, 6 runs (96 to 103 atoms): 803 to 4,917 s each on 16 vCPUs (AMD EPYC, Intel Xeon).", "r²SCAN response to a field in VASP, 4 runs (103 atoms): 1,888 to 3,755 s each on 16 vCPUs (AMD EPYC, Intel Xeon).", "r²SCAN+rVV10 force constants in VASP, 4 runs (103 atoms): 1,433 to 5,936 s each on 16 vCPUs (AMD EPYC, Intel Xeon).", "r²SCAN+rVV10 elastic constants in VASP, 6 runs (96 to 103 atoms): 2,633 to 9,313 s each on 16 vCPUs (AMD EPYC, Intel Xeon).", "HSE06 levels in VASP, 4 runs (103 atoms): 386 to 489 s each on 16 vCPUs (AMD EPYC, Intel Xeon).", "r²SCAN optical spectrum in VASP, 4 runs (103 atoms): 1,529 to 3,874 s each on 16 vCPUs (AMD EPYC, Intel Xeon).", "r²SCAN response to a field in VASP (again, by damped steps, as the Born charges had missed their sum rule) (103 atoms): 3,938 s on 16 vCPUs (AMD EPYC)."]}